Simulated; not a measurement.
{"formula": "Au7Zn3", "space_group": "C2/m", "property": "optical response and colour of a metal", "method": {"name": "r²SCAN", "program": "dft", "known_error": "In our tests on 21 metals, its reflectance near 633 nm missed the measured one by 4 percentage points in the median, but by 19 to 28 in copper, TiN and AuAl₂, and in an earlier test by 38 in VN."}, "notes": ["The spectrum is that of independent particles, without local fields or spin–orbit coupling. The free electrons' damping isn't calculated, but taken as 0.1 eV. The transitions between bands are smeared by 0.1 eV, and their lifetimes, which would smooth peaks and dips, are left out.", "A reflectance is a flat surface's at normal incidence, and the colour is that of its mirror reflection in daylight. They and ε are means over polarisations. The film is free-standing and has that mean ε, and the sunlight is AM1.5G. The sphere is far smaller than the wavelength, and a value for a range is a mean over photon energy.", "r²SCAN puts the filled d bands of Au too high, so any transitions from them begin too low, in a true metal by some tenths of an eV.", "The lowest plasmon is taken as the first energy at which ε₁ rises through zero with an ε₂ under 2, or under 5 if that zero is sharp."], "structure": {"cell": {"a": 14.409, "b": 4.171, "c": 5.622, "beta": 102.7}, "sites": [["Au", "2a", 0, 0, 0], ["Au", "4i", 0.206, 0, 0.6299], ["Au", "4i", 0.3795, 0, 0.1378], ["Au", "4i", 0.4145, 0, 0.6563], ["Zn", "2c", 0, 0, 0.5], ["Zn", "4i", 0.1934, 0, 0.1393]], "relaxed_in": "r²SCAN", "starting_structure": "a calculated one from the Alexandria database"}, "values": {"unscreened_plasma_energy_of_free_electrons_eV": 7.76, "least_unscreened_plasma_energy_over_polarisations_eV": 7.1, "polarisation_of_plasmon_and_onset": "in the direction in which the crystal conducts best", "lowest_plasmon_eV": null, "interband_onset_eV": null, "reflectance_percent": {"450 nm": 55, "550 nm": 67, "633 nm": 78, "650 nm": 81}, "permittivity_at_633_nm": {"ε1": -13, "ε2": 7.6}, "interband_ε2": {"0.5 eV": 98, "0.75 eV": 46, "1 eV": 24, "1.25 eV": 13, "1.5 eV": 8.1, "2 eV": 7.1, "3 eV": 8.3, "5 eV": 4.6}, "plasmonic_quality_−ε1/ε2_at_633_nm": 1.8, "colour_CIELAB": {"L*": 86, "a*": 3, "b*": 11, "C*": 11}, "sunlight_absorbed_by_an_opaque_piece_percent": 21, "daylight_through_a_10_nm_film_percent": 38, "width_of_hyperbolic_range_eV": 0.0, "absorption_of_a_small_sphere_in_water_um2_per_um3": {"400 to 700 nm": 24, "700 to 1350 nm": 1.5}, "mean_interband_ε2_from_800_to_2500_nm": 31}, "ground_state": {"method": "r²SCAN", "program": "dft", "energy_above_hull_meV_per_atom": 14, "magnetic_order": "none"}, "notes_on_the_results": {"notes": ["The free electrons' plasma energy is 7.76 eV (8.4 along b, 7.8 at 15° from a and 7.1 at 28° from c). The plasmon is given for light polarised in the direction in which the crystal conducts best. That polarisation's ε₁ first rises through zero at 5.80 eV, but with an ε₂ of 4.3 that is too damped to count as a plasmon. With such a loss a zero counts only if its width is under a fifth of its energy, and this one's width is more than that energy. That polarisation has no plasmon up to 23 eV.", "Up to 8 eV, the mean ε₂ of the transitions between bands has a local peak of 8.9 at 2.8 eV. For light polarised in the direction in which the crystal conducts best, the ε₂ of the transitions between bands is already over 1 at 0.3 eV, the lowest energy that is looked at, so no onset is given.", "At 633 nm, depending on the polarisation, the reflectance runs from 77 to 79%, a contrast of 2 points.", "The absorption of a small sphere of it in water has no strong, clear peak between 0.5 and 5 eV, but rises to 86 μm² per μm³ by 5 eV. The sphere's plasmon needs ε₁ near −3.5 and a small ε₂.", "From 5.52 eV to 5.79 eV, ε₁ is negative for one polarisation and positive for another. But to count as hyperbolic it has to be larger in size than ε₂ in both, and no such range is 0.05 eV wide. Within that stretch it comes nearest at 5.68 eV, where ε is −0.14 + 4.3i along b and 0.13 + 4.4i at 14° from c."]}, "run_times": {"this_property": ["r²SCAN single point with independent-particle optics (10 atoms, 405 k-points, 137 bands, k·p interpolation between the k-points): 50 s on 16 vCPUs (AMD EPYC)."]}}